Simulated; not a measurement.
{"formula": "Fr2AgAlCl6", "space_group": "Fm-3m", "property": "refractive index and optical absorption", "method": {"name": "r²SCAN+rVV10 by independent particles, moved to HSE06's gap, without excitons, local fields, phonons or spin–orbit coupling", "program": "dft", "known_error": "In our tests on 54 crystals with direct gaps over 1.2 eV, it missed the refractive index measured below the gap by 3% on average, while Abbe numbers were about a quarter too high, and absorption near the edge was often only half the measured."}, "notes": ["The onsets share the error of HSE06's gap. In our tests on 80 compounds of Cu or Ag, HSE06 missed the measured gap by 0.35 eV on average, and was usually too narrow.", "The remaining notes are on the crystal's structure and ground state.", "Nearly all the compounds of Fr from which the hull is built are copies of like elements' compounds, so a missing competing phase is likelier than usual.", "r²SCAN+rVV10 puts Cu's and Ag's filled d levels too high, so such a compound's gap is typically 1 to 2 eV too narrow, and can close."], "structure": {"cell": {"a": 10.221}, "sites": [["Fr", "8c", 0.25, 0.25, 0.25], ["Ag", "4a", 0, 0, 0], ["Al", "4b", 0.5, 0.5, 0.5], ["Cl", "24e", 0.27, 0, 0]], "relaxed_in": "r²SCAN+rVV10", "starting_structure": "a guess, made by putting other elements into another crystal's structure, with its cell estimated from like compounds, by learned potentials and a fit to DFT's volumes"}, "values": {"refractive_index_at_long_wavelengths": 1.82, "electronic_permittivity": 3.32, "refractive_index_at_589_nm": 1.85, "abbe_number": 40, "onset_of_direct_absorption_at_1_per_μm_eV": 4.42, "onset_above_band_gap_eV": 0.68, "onset_of_direct_absorption_at_10_per_μm_eV": 6.36, "direct_absorption_at_589_nm_per_μm": 0, "efficiency_of_an_ideal_solar_cell_0.5_μm_thick_by_direct_absorption_percent": 0.0}, "ground_state": {"method": "r²SCAN+rVV10", "program": "dft", "energy_above_hull_meV_per_atom": 12, "magnetic_order": "none"}, "notes_on_the_results": {"notes": ["Every transition is moved up by 0.90 eV, which makes the least direct gap 3.74 eV, as in HSE06. That is also its band gap.", "The transition across r²SCAN+rVV10's least direct gap, at Γ, is forbidden or nearly so: its Kane energy 2|p|²/m is under 0.01 eV. The first transition at that point whose mean Kane energy is 1 eV or more lies 0.71 eV higher.", "Direct absorption that is under 1 per μm, but can still matter in a thick piece, begins at the least direct gap of 3.74 eV.", "Up to 11 eV, the mean ε₂, smoothed by 0.1 eV, has a peak of 2.3 at 7.3 eV."]}, "run_times": {"this_property": ["HSE06 single point (10 atoms, 4×4×4 k-mesh): 19 s on 16 vCPUs (Intel Xeon).", "r²SCAN+rVV10 single point with independent-particle optics, 2 runs (10 atoms, 4×4×4 k-mesh): 46 s (1 k-point for the optics, 22 empty bands) and 2.5 min (49 empty bands, k·p interpolation between the k-points) on 4 vCPUs (Intel Xeon).", "Together these used 18 vCPU-minutes."]}}